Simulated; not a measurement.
{"material": "amorphous SiO₂/largely crystalline HfO₂ with an oxide layer of 75% Y and 25% Nb", "family": "dipole layers between amorphous silica and largely crystalline hafnia", "design": {"dopant": "Nb", "codopant": "Y", "share": 75}, "added_cations_1e14_per_cm2": {"Nb": 1.81, "Y": 5.44}, "method": "Learned potentials made this structure. NEP89 quenched the two films, and PET-MAD relaxed them, and then, with every mass set to 25 u, melted the middle of the stack at 5000 K, held it at 3200 K for 4.5 ps, cooled it to 1400 K in 9 ps and then to 100 K, and relaxed it. r²SCAN at 500 eV (PAW, Γ point, dipole correction) then relaxed it for up to 12 steps, towards 0.12 eV/Å. Atoms tagged 0 stayed where the potentials put them, and those tagged 2 moved as one body. The undoped stacks' and crystalline oxides' values were calculated beforehand in the DFT code, with the same PAW files. A threshold shift is the vacuum step of a blank, which is the same stack with a layer of HfO₂, less this stack's.", "check_against_measurements": "This method missed its check: for six elements, differences between mean shifts were 0.32 V off, where 0.25 was allowed and predicting no change gives 0.44. That supports a large change's direction, and not its size. The other quantities are unchecked. No measured shift was compared for Nb. Measured with Y alone, in other stacks: −0.14 V for 0.1 nm of its oxide, and −0.22 V for 0.7 nm (Zheng et al., IEEE Transactions on Electron Devices, 2022).", "limits": "There is no silicon channel, gate metal or fixed charge, and the layer was put at the interface by hand. The potentials have no explicit long-range electrostatics. PET-MAD's energies favour large dipoles more than r²SCAN's do, so it probably exaggerates differences between layers. The slab's free faces can set its gap. The melt's height is fixed by an assumed volume for each oxide, which the added thickness mostly repeats.", "note": "This is one small glass. Its step scatters from glass to glass by 0.6 to 1.2 V, depending on the layer, so only the mean of many is a prediction. A state's shares are as the DFT code divides it among the atoms, and another division would give other shares.", "zero_of_the_shifts": "The blank only adds HfO₂ to HfO₂, which should shift nothing, yet its vacuum step lies 0.26 ± 0.05 V from that of the stack with no layer, for an unknown cause. So the zero of these shifts is unsure by about that much, and those from the blank were mostly more negative than the measured ones.", "threshold_shift_of_all_cells_V": {"mean": -0.374, "standard_error": 0.071, "cells": 128, "mean_from_the_stack_with_no_layer": -0.109}, "r2SCAN": {"vacuum_step_hafnia_less_silica_eV": -1.087, "slab_gap_eV": 3.87, "highest_filled_state_shares": {"Si": 0.01, "O": 0.94, "Hf": 0.02, "Y": 0.03, "Nb": 0.0}, "lowest_empty_state_shares": {"Si": 0.0, "O": 0.33, "Hf": 0.05, "Y": 0.03, "Nb": 0.59}, "threshold_shift_V": -0.708, "largest_force_left_eV_per_angstrom": 0.082, "dopants": {"Nb": {"effective_coordination_number": 4.79, "oxygen_bond_angstrom": 1.922, "share_of_its_oxygens_on_Si": 0.0, "share_of_its_oxygens_on_Hf": 0.78}, "Y": {"effective_coordination_number": 4.8, "oxygen_bond_angstrom": 2.216, "share_of_its_oxygens_on_Si": 0.14, "share_of_its_oxygens_on_Hf": 0.79}}, "Si_O_Si_bridges": 46, "oxygens_on_one_Si": 4, "O_O_bonds": 0}, "structure_from_the_learned_potentials": {"cell_angstrom": [10.5, 10.5, 29.0], "elements": "Si O O Si O O Si O O O O O O O O O O O Si Si O Si O O O O Si Si O O Si O O Si Si O Si O Si Si O O O O Si Si O O O O O O O Si Si O O O Si Si Si O O Si O O O Si O O O Si O O O O Hf O O O O Hf O O O O Hf O O O O O O Hf O Hf O O Hf O O O O Hf Hf Hf Hf Hf O Hf Hf Hf Hf O Hf Hf Hf O Hf O O O O Hf O Hf O O O O O O O O O O Hf O O Hf O Hf O O O O Y Nb O O O O O Y Y O O O Y O Nb O Y Y O O", "tags": "0010011010001101100100001001101110110010011110000110110111001001011101011112112111121122221212222122122211212111212211221112211122121222112221121111111111111111111111", "positions_angstrom": [[9.808, 4.388, 5.875], [6.827, 3.411, 7.669], [9.184, 7.158, 12.002], [0.954, 9.727, 6.323], [6.502, 7.398, 5.327], [4.897, 7.116, 9.861], [2.973, 4.508, 9.106], [2.878, 5.903, 8.231], [8.535, 7.698, 9.643], [0.759, 0.532, 5.337], [5.803, 4.938, 5.879], [9.678, 7.114, 7.331], [2.715, 5.022, 13.406], [4.2, 1.273, 11.434], [9.866, 4.404, 7.49], [2.936, 8.228, 9.22], [8.816, 2.175, 11.743], [4.779, 7.23, 7.164], [6.358, 0.833, 6.311], [8.589, 0.792, 11.008], [8.28, 4.0, 5.481], [10.03, 7.358, 5.768], [0.396, 3.266, 5.383], [7.738, 0.859, 7.21], [6.189, 4.461, 10.05], [0.888, 8.255, 5.642], [6.811, 3.658, 6.073], [0.565, 9.628, 11.651], [3.78, 9.448, 11.256], [4.859, 0.7, 7.027], [10.47, 4.528, 8.993], [3.269, 7.085, 11.949], [6.071, 2.79, 12.129], [3.263, 0.778, 7.461], [5.817, 3.381, 8.919], [3.232, 4.76, 10.693], [3.914, 7.117, 8.507], [10.159, 9.804, 7.345], [5.781, 1.537, 11.178], [6.037, 6.415, 6.522], [4.265, 3.652, 8.488], [10.389, 4.266, 12.382], [5.98, 1.911, 9.611], [1.483, 3.882, 8.96], [3.568, 5.436, 12.156], [0.844, 1.93, 6.188], [7.196, 6.24, 7.681], [6.655, 10.052, 5.33], [10.175, 5.834, 5.201], [1.568, 0.305, 11.088], [0.035, 6.001, 9.723], [2.39, 1.992, 6.751], [0.484, 8.419, 10.579], [3.129, 0.344, 10.638], [7.415, 8.677, 5.724], [9.482, 10.163, 11.793], [9.422, 3.739, 9.928], [3.219, 0.754, 9.087], [9.21, 0.554, 7.856], [8.287, 7.394, 8.099], [9.169, 3.763, 11.545], [6.299, 2.237, 5.466], [8.869, 8.301, 5.08], [3.718, 7.957, 10.664], [10.222, 1.77, 7.387], [5.196, 5.273, 12.363], [6.992, 0.361, 11.382], [6.307, 4.338, 11.671], [7.6, 8.695, 7.366], [8.967, 0.602, 9.458], [2.43, 9.941, 6.991], [9.851, 7.223, 10.562], [9.713, 8.289, 16.832], [7.851, 4.639, 12.001], [8.042, 3.171, 18.146], [6.427, 8.94, 23.909], [6.4, 4.017, 17.376], [10.464, 6.841, 14.831], [2.929, 8.943, 23.911], [10.037, 0.05, 20.24], [9.939, 0.252, 15.775], [8.928, 6.393, 16.187], [2.963, 5.582, 20.195], [4.674, 6.537, 21.907], [6.618, 7.399, 18.925], [1.424, 8.04, 18.653], [4.672, 2.539, 23.483], [9.925, 6.501, 23.868], [1.176, 9.262, 22.098], [2.926, 3.688, 23.92], [0.906, 2.651, 17.693], [6.423, 1.246, 23.854], [1.203, 5.191, 18.25], [2.926, 10.377, 22.377], [1.168, 1.291, 21.898], [6.428, 10.378, 22.381], [4.672, 1.287, 21.897], [9.742, 7.804, 19.936], [9.927, 10.381, 22.384], [9.927, 8.945, 23.916], [9.911, 5.236, 20.246], [4.677, 9.26, 22.092], [8.176, 1.29, 21.902], [4.677, 7.793, 23.487], [1.176, 1.441, 19.728], [10.222, 9.238, 18.635], [1.173, 2.539, 23.488], [9.961, 4.032, 18.27], [6.42, 3.688, 23.91], [1.063, 6.46, 19.775], [8.156, 6.553, 19.833], [1.189, 1.338, 16.123], [8.178, 7.794, 23.488], [6.5, 5.262, 20.294], [6.424, 5.128, 22.387], [2.924, 5.129, 22.393], [4.825, 6.375, 19.79], [4.434, 0.414, 14.753], [1.176, 7.795, 23.493], [9.924, 1.249, 23.858], [2.875, 2.557, 19.74], [2.931, 0.032, 20.216], [4.244, 7.811, 18.599], [9.926, 5.131, 22.394], [8.179, 6.539, 21.906], [0.167, 8.851, 14.902], [8.844, 5.864, 18.102], [6.322, 0.376, 20.242], [8.176, 4.013, 22.101], [8.18, 9.262, 22.095], [5.225, 2.714, 18.466], [2.926, 6.5, 23.864], [4.58, 0.232, 17.789], [2.922, 1.246, 23.849], [1.175, 4.015, 22.106], [6.429, 6.498, 23.858], [5.624, 7.281, 17.026], [7.063, 8.46, 16.37], [4.671, 4.011, 22.096], [8.174, 2.542, 23.488], [9.923, 3.69, 23.92], [4.557, 1.167, 19.697], [6.872, 0.791, 16.022], [1.172, 6.542, 21.91], [1.091, 9.174, 13.099], [8.519, 10.326, 18.072], [0.737, 4.625, 14.234], [8.129, 10.01, 16.206], [4.143, 8.03, 15.941], [8.666, 9.102, 14.41], [3.147, 2.147, 16.515], [5.659, 3.11, 15.834], [1.874, 9.754, 15.646], [3.873, 8.929, 13.96], [2.983, 3.828, 18.074], [1.169, 0.137, 18.128], [5.708, 8.418, 13.201], [10.058, 2.639, 19.806], [7.65, 8.621, 12.569], [9.766, 4.61, 16.144], [4.886, 1.385, 16.205], [4.852, 5.345, 17.938], [2.95, 9.205, 17.599], [8.197, 1.405, 19.628], [6.902, 5.775, 16.263], [0.967, 2.552, 14.719]]}, "structure_after_r2SCAN": {"cell_angstrom": [10.5, 10.5, 29.0], "elements": "Si O O Si O O Si O O O O O O O O O O O Si Si O Si O O O O Si Si O O Si O O Si Si O Si O Si Si O O O O Si Si O O O O O O O Si Si O O O Si Si Si O O Si O O O Si O O O Si O O O O Hf O O O O Hf O O O O Hf O O O O O O Hf O Hf O O Hf O O O O Hf Hf Hf Hf Hf O Hf Hf Hf Hf O Hf Hf Hf O Hf O O O O Hf O Hf O O O O O O O O O O Hf O O Hf O Hf O O O O Y Nb O O O O O Y Y O O O Y O Nb O Y Y O O", "tags": "0010011010001101100100001001101110110010011110000110110111001001011101011112112111121122221212222122122211212111212211221112211122121222112221121111111111111111111111", "positions_angstrom": [[9.808, 4.388, 5.875], [6.827, 3.411, 7.669], [9.447, 7.023, 11.936], [0.954, 9.727, 6.323], [6.502, 7.398, 5.327], [4.946, 7.083, 9.823], [2.986, 4.506, 9.098], [2.878, 5.903, 8.231], [8.582, 7.631, 9.647], [0.759, 0.532, 5.337], [5.803, 4.938, 5.879], [9.678, 7.114, 7.331], [2.921, 4.945, 13.414], [4.245, 1.287, 11.432], [9.866, 4.404, 7.49], [2.977, 8.226, 9.257], [8.865, 2.12, 11.714], [4.779, 7.23, 7.164], [6.358, 0.833, 6.311], [8.614, 0.734, 11.003], [8.28, 4.0, 5.481], [10.03, 7.358, 5.768], [0.396, 3.266, 5.383], [7.738, 0.859, 7.21], [6.258, 4.431, 10.038], [0.888, 8.255, 5.642], [6.811, 3.658, 6.073], [0.631, 9.587, 11.574], [3.909, 9.444, 11.237], [4.859, 0.7, 7.027], [10.523, 4.499, 8.966], [3.397, 7.06, 11.957], [6.154, 2.764, 12.106], [3.263, 0.778, 7.461], [5.822, 3.366, 8.919], [3.265, 4.757, 10.68], [3.914, 7.117, 8.507], [10.159, 9.804, 7.345], [5.832, 1.511, 11.166], [6.037, 6.415, 6.522], [4.265, 3.652, 8.488], [10.523, 4.071, 12.394], [5.989, 1.894, 9.594], [1.522, 3.832, 8.93], [3.691, 5.401, 12.126], [0.844, 1.93, 6.188], [7.196, 6.24, 7.681], [6.655, 10.052, 5.33], [10.175, 5.834, 5.201], [1.64, 0.28, 11.078], [0.174, 5.987, 9.623], [2.39, 1.992, 6.751], [0.52, 8.464, 10.411], [3.201, 0.329, 10.643], [7.415, 8.677, 5.724], [9.544, 10.114, 11.77], [9.488, 3.744, 9.934], [3.258, 0.744, 9.086], [9.21, 0.554, 7.856], [8.287, 7.394, 8.099], [9.264, 3.697, 11.55], [6.299, 2.237, 5.466], [8.869, 8.301, 5.08], [3.827, 7.95, 10.668], [10.222, 1.77, 7.387], [5.31, 5.25, 12.324], [7.024, 0.331, 11.355], [6.418, 4.304, 11.652], [7.6, 8.695, 7.366], [8.984, 0.558, 9.452], [2.43, 9.941, 6.991], [9.985, 7.19, 10.46], [10.239, 7.858, 16.759], [7.96, 4.593, 12.002], [8.55, 2.694, 18.096], [6.958, 8.424, 23.836], [6.909, 3.515, 17.302], [10.818, 6.426, 14.718], [3.46, 8.427, 23.837], [10.581, -0.442, 20.174], [10.399, -0.196, 15.734], [9.348, 5.988, 16.125], [3.475, 5.061, 20.118], [5.205, 6.021, 21.833], [7.112, 6.899, 18.879], [1.942, 7.541, 18.603], [5.203, 2.024, 23.409], [10.456, 5.985, 23.794], [1.707, 8.746, 22.024], [3.457, 3.172, 23.847], [1.382, 2.186, 17.554], [6.954, 0.731, 23.78], [1.71, 4.712, 18.162], [3.457, 9.861, 22.304], [1.699, 0.776, 21.824], [6.959, 9.862, 22.307], [5.203, 0.771, 21.824], [10.252, 7.31, 19.875], [10.458, 9.866, 22.31], [10.458, 8.429, 23.842], [10.423, 4.736, 20.163], [5.208, 8.744, 22.018], [8.707, 0.775, 21.828], [5.208, 7.278, 23.414], [1.699, 0.933, 19.659], [10.754, 8.74, 18.586], [1.704, 2.023, 23.414], [10.459, 3.559, 18.171], [6.952, 3.172, 23.837], [1.576, 5.955, 19.706], [8.669, 6.058, 19.769], [1.679, 0.882, 16.008], [8.71, 7.278, 23.415], [7.021, 4.748, 20.213], [6.955, 4.612, 22.313], [3.455, 4.613, 22.32], [5.337, 5.864, 19.721], [4.919, 0.012, 14.671], [1.707, 7.28, 23.419], [10.455, 0.733, 23.785], [3.393, 2.04, 19.629], [3.456, -0.485, 20.142], [4.737, 7.295, 18.523], [10.457, 4.615, 22.32], [8.71, 6.024, 21.832], [0.568, 8.422, 14.786], [9.368, 5.423, 18.029], [6.846, -0.116, 20.16], [8.708, 3.498, 22.027], [8.711, 8.746, 22.022], [5.728, 2.18, 18.329], [3.457, 5.985, 23.79], [5.032, -0.274, 17.716], [3.453, 0.73, 23.775], [1.706, 3.499, 22.032], [6.96, 5.982, 23.785], [6.122, 6.774, 16.976], [7.674, 7.843, 16.355], [5.202, 3.495, 22.022], [8.705, 2.026, 23.414], [10.454, 3.175, 23.846], [5.072, 0.644, 19.607], [7.312, 0.227, 16.054], [1.703, 6.026, 21.836], [1.181, 9.011, 12.956], [9.025, 9.82, 18.068], [1.049, 4.177, 14.2], [8.63, 9.511, 16.215], [4.69, 7.591, 15.87], [9.052, 8.717, 14.373], [3.621, 1.678, 16.431], [6.203, 2.607, 15.743], [2.35, 9.247, 15.487], [4.231, 8.562, 13.965], [3.467, 3.349, 17.986], [1.684, -0.351, 18.031], [5.973, 8.128, 12.986], [10.603, 2.151, 19.705], [7.933, 8.43, 12.56], [10.196, 4.179, 16.066], [5.37, 0.931, 16.158], [5.356, 4.835, 17.87], [3.442, 8.69, 17.509], [8.726, 0.928, 19.58], [7.37, 5.258, 16.202], [1.442, 2.084, 14.592]]}, "run_times": ["melt and quench of 2 cells with the learned potential PET-MAD, 64 runs (166 atoms): 2,129 to 5,341 s each on 4 vCPUs (AMD EPYC, Intel Xeon).", "r²SCAN relaxation, 128 runs (166 atoms): 112 to 781 s each on 16 vCPUs (AMD EPYC, Intel Xeon).", "HSE06 single point, 4 runs (166 atoms): 390 to 720 s each on 16 vCPUs (AMD EPYC, Intel Xeon)."]}